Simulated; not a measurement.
{"formula": "La3SnO2", "space_group": "I4/mmm", "property": "electron–phonon coupling and superconductivity", "method": {"name": "An attempt at harmonic phonons and their coupling to the electrons by linear response in r²SCAN, without spin–orbit coupling", "program": "dft", "known_error": "In our tests, several metals that have been made had an imaginary phonon in PBEsol, and of the 48 that didn't, three had one in r²SCAN."}, "values": {"electron_phonon_coupling_lambda": null, "superconducting_temperature_K": null}, "structure": {"cell": {"a": 4.827, "c": 12.23}, "sites": [["La", "2a", 0, 0, 0], ["La", "4d", 0, 0.5, 0.25], ["Sn", "2b", 0, 0, 0.5], ["O", "4e", 0, 0, 0.1968]], "relaxed_in": "r²SCAN", "starting_structure": "a calculated one from the Alexandria database"}, "ground_state": {"method": "r²SCAN", "program": "dft", "energy_above_hull_meV_per_atom": 16, "magnetic_order": "none"}, "notes_on_the_results": {"notes": ["No value is given. In r²SCAN it has an imaginary harmonic phonon, of 2.2i meV at q = (0.2, 0.2, 0) in the reciprocal axes of the cell that is given. The crystal may distort, or be held by its atoms' own motion, or the functional may be wrong. A mode this small can also come from too few k-points. In that phonon, La has 64% of the atoms' mean square displacement, O 24% and Sn 12%. That displacement is 77% in the plane of a and b and 23% along c. Of the mean square motion between La and its nearest neighbours (O), 2% is along the bonds and the rest across them. There were 4 runs, in which the phonons' mesh, the k-points and the Fermi surface's mesh stood for supercells of the following widths. At 12, 36 and 95 Å, some phonons came out imaginary between the calculated wavevectors. At 14, 41 and 109 Å, the same happened. At 18, 37 and 110 Å, the same happened. At 24, 48 and 145 Å, a calculated phonon was imaginary, at 2.2i meV."]}, "run_times": {"this_property": ["r²SCAN single point, 2 runs (6 atoms): 4 s (75 k-points) and 5 s (600 k-points) on 4 vCPUs (AMD EPYC).", "r²SCAN relaxation (6 atoms, 256 k-points, 2 steps): 7 s on 4 vCPUs (Intel Xeon 6975P-C).", "r²SCAN DFPT electron–phonon coupling with its ground state, Boltzmann resistivity and Eliashberg equations, completed despite an imaginary phonon (6 atoms, 243 k-points, 9-point q-mesh, 4,608-point fine k- and q-mesh): 22 min on 16 vCPUs (AMD EPYC).", "r²SCAN DFPT electron–phonon coupling with its ground state, Boltzmann resistivity and Eliashberg equations, completed despite an imaginary phonon, 3 runs (6 atoms): from 11 min (256 k-points, 32-point q-mesh, 6,912-point fine k- and q-mesh) to 2.3 h (600 k-points, 75-point q-mesh, 16,200-point fine k- and q-mesh) on 60 vCPUs (AMD EPYC), summing to 2.7 h.", "Together these used 166 vCPU-hours."]}}